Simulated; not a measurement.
{"material": "amorphous Co₆₁B₂₀Ti₁₉", "nominal_atomic_percent": {"B": 20.0, "Co": 61.0, "Ti": 19.0}, "how_its_cells_were_made": "The learned potential PET-OMat-S 1.0 cooled 4 melts of about 100 atoms (starting temperature 2700 to 2900 K) at 73 to 80 K/ps, with its pressure corrected to DFT's, to 45% of their starting temperature, and then to 300 K in a few ps. VASP, in r²SCAN at one k-point, with collinear spin from a ferromagnetic start, then relaxed each glass's atoms and volume at 0 K. So fast a quench leaves more disorder than a real glass has, and the composition may really crystallise or unmix.", "cell": "Number 1 of 4. One cell's values scatter about the glass's.", "atoms_in_the_cell": {"B": 20, "Co": 60, "Ti": 19}, "structure": {"method": "A learned potential's quench, relaxed in r²SCAN by VASP.", "cubic_cell_side_angstrom": 10.16, "positions_angstrom": {"B": [[7.1, 2.16, 4.87], [3.23, 6.33, 9.34], [1.2, 9.54, 6.07], [3.04, 9.24, 3.13], [5.94, 8.46, 3.56], [7.22, 7.16, 0.2], [1.82, 1.7, 1.49], [3.47, 4.25, 6.01], [1.54, 5.57, 2.19], [3.94, 0.43, 6.27], [8.49, 6.14, 7.48], [7.79, 3.75, 9.58], [2.13, 1.16, 8.74], [6.79, 5.46, 7.38], [0.2, 8.57, 2.21], [8.62, 5.35, 3.5], [9.23, 6.66, 0.24], [5.03, 2.87, 9.84], [2.33, 7.14, 7.92], [2.12, 7.73, 9.73]], "Co": [[2.03, 5.05, 7.81], [4.04, 8.11, 8.56], [8.41, 8.27, 1.39], [0.36, 8.63, 0.21], [8.19, 1.69, 6.54], [3.75, 4.45, 9.83], [5.8, 1.63, 3.43], [8.47, 8.08, 9.02], [3.97, 7.75, 0.72], [8.55, 1.48, 3.69], [4.72, 9.88, 4.46], [7.42, 9.76, 7.56], [6.6, 7.42, 7.82], [10.11, 2.34, 1.8], [10.1, 5.29, 6.56], [6.33, 4.45, 0.81], [7.06, 3.78, 3.42], [5.3, 9.16, 6.95], [3.47, 1.31, 2.68], [9.77, 6.57, 4.7], [7.71, 5.68, 9.27], [9.89, 4.75, 8.94], [1.39, 10.1, 2.37], [2.04, 7.58, 1.86], [8.15, 3.95, 7.5], [8.22, 0.12, 9.96], [5.4, 6.34, 9.72], [5.73, 1.31, 6.25], [1.85, 9.17, 8.26], [6.02, 7.47, 1.79], [9.07, 2.32, 9.43], [3.68, 2.13, 5.24], [0.45, 4.49, 3.48], [3.27, 2.02, 0.14], [0.95, 7.62, 6.41], [2.32, 3.71, 1.88], [4.75, 9.5, 2.09], [0.25, 6.99, 8.49], [1.62, 3.52, 5.72], [0.69, 0.82, 10.08], [7.63, 5.68, 5.52], [4.12, 7.57, 3.45], [4.36, 5.77, 5.0], [5.93, 7.56, 5.39], [7.76, 5.91, 1.76], [8.58, 7.89, 6.35], [6.13, 5.83, 3.52], [10.0, 6.66, 2.34], [4.07, 0.42, 8.35], [5.43, 1.04, 0.63], [7.81, 7.55, 3.69], [0.09, 1.13, 5.61], [9.26, 0.22, 1.89], [4.81, 3.13, 1.7], [5.91, 4.14, 8.6], [1.5, 8.13, 4.0], [7.01, 9.91, 2.38], [1.48, 5.84, 0.21], [2.33, 0.17, 4.64], [2.1, 1.04, 6.82]], "Ti": [[0.33, 2.72, 7.47], [1.29, 2.17, 3.77], [9.47, 4.42, 1.2], [7.18, 9.9, 5.05], [2.04, 5.81, 4.71], [9.73, 9.27, 4.35], [9.8, 9.96, 7.83], [6.0, 9.06, 9.84], [3.62, 2.85, 7.78], [4.43, 5.89, 7.36], [2.92, 9.86, 0.42], [5.92, 3.74, 6.02], [4.05, 3.76, 3.8], [1.4, 3.32, 9.83], [9.05, 3.55, 5.02], [3.25, 8.27, 5.9], [3.94, 5.69, 1.83], [7.48, 2.18, 1.38], [6.64, 1.8, 8.56]]}}, "density": {"method": "The volume that VASP's r²SCAN gave after the learned potential's quench.", "known_error": "Against 31 measured amorphous metals it was 3% high on average, and its root-mean-square error in a change was 9%.", "g_per_cm3": 7.38}}